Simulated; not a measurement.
{"series": "Selective deposition: each precursor, with no inhibitor, on two surfaces. The first is bare Si(100), with buckled dimers (p(2×2)), and the second is amorphous Si₂N₂O with 1.7 NH₂, 3.4 OH and 3.4 NH per nm²", "what_changes": "the precursor", "about": "These values are gathered from the members' own records, and the series may have further members that aren't given here. A pair of members is compared in the methods that have both. The methods disagree on it if two put it in opposite orders, each by more than any stated margin, and it's otherwise too close to tell if one is within that margin. Signs are counted likewise. A percentage is null where the mean size is within the margin. Agreement between methods doesn't show that they're right.", "quantities": [{"quantity": "log₁₀ of the precursor's uptake on the first surface over that on the second, at 250 °C", "methods_and_checks": ["Plane-wave PAW DFT, on periodic slabs. Learned potentials quenched any glass and proposed the poses and paths, and r²SCAN+rVV10 refined the lowest, so it gives the structures, bond lengths and charges. The other functionals' energies are single points on those structures, with hybrids only where the slab has a gap. A lower pose or path may exist, and only a few sorts of first reaction were searched. Rates are by transition-state theory, with the precursor at 10 Pa, and some vibrations only estimated. They can't exceed the collisions, so methods that reach that limit agree whatever their barriers. The precursor's uptake is how often an empty site gains it for at least a second. Where the bound molecule stays that long, every collision is assumed to count, less any that a calculated saddle before that state turns back. Otherwise it's the collisions times the chance of its likeliest reaction that leaves its central atom there. It has a range where a product can fall back or carry that atom off, or where the whole molecule, if it ignored its neighbours, would fill most sites but leaves within a second, as the further step that uses that state up takes a second or no time. Where r²SCAN+rVV10 has a by-product leave within that second, its calculated exit is the further step, and gives no range. A method that gives a member such a range has no value for it, so the tallies leave it out, and can overstate the agreement. An H that splits off on a metal is assumed not to return. rev-vdW-DF2 and optB88-vdW are close kin, so their agreement shows little. A star marks what is bound to the surface, and ·H a molecule or ligand that has taken up a hydrogen. This method's transition states missed our check against measurements: r²SCAN+rVV10 put 18 of 19, mostly of small molecules on silicon and metals, lower against the gas than experiments do, and was off by 0.38 eV on average (76% of their mean size, or 3.7 decades in a rate at 250 °C), and rev-vdW-DF2 by 0.30 eV (59%). A second check judged r²SCAN+rVV10's mean errors by pass marks that we fixed beforehand. Its measurements are mostly of small molecules, and its desorptions mostly of weakly bound ones, near 200 K. The 55 free-energy barriers to desorption from metals were 22% off, mostly too high, which passes, but is no better than guessing one value for all (rev-vdW-DF2 was 30% off, mostly too low, and misses). Without Au and Ag r²SCAN+rVV10's error is 32%, which would miss. The 31 on bare oxides and graphite were 18% off, which passes (rev-vdW-DF2 was 29% off, and misses). The 20 prefactors of desorption were 1.5 decades off, mostly too high, which only just passes, but is no better than guessing one value for all. The 16 free-energy barriers to a first reaction on metals were 26% off, mostly too low, which misses (rev-vdW-DF2 was 26% off, mostly too low, and misses). The 14 free-energy barriers to a layer's decomposition on metals were 51% off, mostly too high, which misses, and is no better than guessing one value for all (rev-vdW-DF2 was 50% off, and misses). The worst was four times too high, in a perfect layer that left its fragments no free site, and 3 more layers gave no value. The 10 chances that a precursor reacts at a collision were 4.2 decades off, too high in 8, which misses, and is no better than guessing one value for all (rev-vdW-DF2 was 4.0 decades off, too high in 8, and misses). About half of those references are our estimates from the dose that saturates a face, whereas the calculation is for its best site. The 12 chances that H₂ or CH₄ reacts at a collision with a metal were 1.6 decades off, too high in 12, which passes (rev-vdW-DF2 was 1.0 decades off, too high in 10, and passes). The 43 full layers' densities were 27% off, which misses. On metals the outcome was right for 42 of 43 molecules that react on heating, and 18 of 27 that leave whole, which misses. Another 5 of its slowest cases hadn't ended. No rate was checked for a precursor of Mo, Ru or Hf, on a native oxide, or for any precursor on a layer. Such calculations failed our test of whether they predict a measured selectivity. A kinetic rule, which we fixed beforehand, turned their energies into a call of growth on one surface, on the other, or with no selectivity. It was right for 22 of 50 published cases (44%), where always saying “no selectivity” is right for 25. Of the 25 selective cases it got 6 and had 3 backwards, and it called 9 of the other 25 selective. Where all the functionals agreed it was right for 19 of 38. On 24 further cases it got 11, as does that same guess. This tests the slabs, the energies and that rule together, and says nothing of any one energy's accuracy. The simpler comparisons of rates that are given here weren't tested themselves, and neither they nor the methods' agreement should be read as a forecast of whether or where a film grows. Each surface is one small, ideal patch, which is taken to stay as it is. A rate is that of the most reactive site that was found, however scarce, so a face with few such sites can seem as reactive as one with many. Steps, grain boundaries, dirt, later reactions, the precursor's decomposition in the gas and the growth of nuclei are left out, so a ratio of first steps' rates isn't a film's selectivity."], "members": [{"member": "AsH₃ [arsine]", "note": "By r²SCAN+rVV10, on bare Si the precursor is taken up by reacting (AsH₃ → AsH₂* + H*), at about 10^4 s⁻¹. On Si₂N₂O the precursor is taken up by reacting (AsH₃ → AsH₂* + H*, with the H going to the face's N or O, opening one of the face's Si–N bonds), at under 10^-10 s⁻¹. Its calculated uptake is at least tenfold faster on bare Si by all 4 methods. Its binding on bare Si has these doubts. Scissions were searched for within a row of dimers. One across the trough between two rows is given only if a pose fell that way, and its top might be lower, as one molecule's was by 0.25 eV. Its reaction on bare Si has these doubts. Its reaction energy is that of a lower form of the product, to which no way was calculated. Its reaction on Si₂N₂O has these doubts. Its reaction energy is that of a lower form of the product, to which no way was calculated.", "r²SCAN+rVV10": 18.8, "rev-vdW-DF2": 18.7, "optB88-vdW": 18.5, "HSE06-D3(BJ)": 18.0}, {"member": "BCl₃ [boron trichloride]", "note": "By r²SCAN+rVV10, on bare Si the precursor is taken up by reacting (BCl₃ → BCl₂* + Cl*), at about 10^4 s⁻¹. On bare Si DFT didn't search for a barrier on the way to that path's start, so the rate may be too high. On Si₂N₂O the precursor is taken up by reacting (N–H* + BCl₃ → N–BCl₂* + HCl), at about 10^4 s⁻¹. Its calculated uptake is within tenfold on the two by all 4 methods. It's over 1 s⁻¹ on both by all 4 methods. Its binding on Si₂N₂O has these doubts. One of the face's protons moved to, or well towards, another atom under the bound molecule. The binding includes that, and no barrier to it was searched for. Its reaction on Si₂N₂O has these doubts. At its path's end the HCl has given its proton to another atom, so its desorption energy includes its forming again.", "r²SCAN+rVV10": 0.0, "rev-vdW-DF2": 0.0, "optB88-vdW": 0.0, "HSE06-D3(BJ)": 0.0}, {"member": "GeCl₄ [germanium tetrachloride]", "note": "By r²SCAN+rVV10, on bare Si the precursor is taken up by reacting (GeCl₄ → GeCl₃* + Cl*), at about 10^3 s⁻¹. On Si₂N₂O the precursor is taken up by reacting (N–H* + GeCl₄ → N–GeCl₃* + HCl), at about 10^-1 s⁻¹. Its calculated uptake is at least tenfold faster on bare Si by all 4 methods. Its binding on bare Si has these doubts. The search for poses also met a reacted state (GeCl₄ → GeCl₂* + Cl* + Cl*) at about -4.9 eV in r²SCAN+rVV10, below the bound molecule and every product on the surface that is given. No path to it is given, so the molecule may be held more firmly than these values and rates suggest. Scissions were searched for within a row of dimers. One across the trough between two rows is given only if a pose fell that way, and its top might be lower, as one molecule's was by 0.25 eV. Its reaction on bare Si has these doubts. Another proposed path, which might be lower, came to nothing in DFT. Its binding on Si₂N₂O has these doubts. One of the face's protons moved to, or well towards, another atom under the bound molecule. The binding includes that, and no barrier to it was searched for.", "r²SCAN+rVV10": 4.4, "rev-vdW-DF2": 5.2, "optB88-vdW": 4.5, "HSE06-D3(BJ)": 4.4}, {"member": "GeH₄ [germane]", "note": "By r²SCAN+rVV10, on bare Si the precursor is taken up by reacting (GeH₄ → GeH₃* + H* (one of its paths)), at about 10^3 s⁻¹. On bare Si a reaction whose path wasn't found could be faster. On Si₂N₂O the precursor is taken up by reacting (O–H* + GeH₄ → O–GeH₃* + H₂), at under 10^-10 s⁻¹. Its calculated uptake is at least tenfold faster on bare Si by all 4 methods. Its binding on bare Si has these doubts. Scissions were searched for within a row of dimers. One across the trough between two rows is given only if a pose fell that way, and its top might be lower, as one molecule's was by 0.25 eV.", "r²SCAN+rVV10": 14.5, "rev-vdW-DF2": 12.6, "optB88-vdW": 12.0, "HSE06-D3(BJ)": 15.0}, {"member": "Ge₂H₆ [digermane]", "note": "By r²SCAN+rVV10, on bare Si the precursor is taken up by reacting (Ge₂H₆ → GeH₂(GeH₃)* + H*), at about 10^4 s⁻¹. On Si₂N₂O the precursor is taken up by reacting (O–H* + Ge₂H₆ → O–GeH₂(GeH₃)* + H₂), at under 10^-10 s⁻¹. Its calculated uptake is at least tenfold faster on bare Si by all 4 methods. Its binding on bare Si has these doubts. Scissions were searched for within a row of dimers. One across the trough between two rows is given only if a pose fell that way, and its top might be lower, as one molecule's was by 0.25 eV. Its reaction on bare Si has these doubts. ", "r²SCAN+rVV10": 17.2, "rev-vdW-DF2": 16.7, "optB88-vdW": 15.2}, {"member": "PCl₃ [phosphorus trichloride]", "note": "By r²SCAN+rVV10, on bare Si the precursor is taken up by reacting (PCl₃ → PCl₂* + Cl*), at about 10^4 s⁻¹. On bare Si DFT didn't search for a barrier on the way to that path's start, so the rate may be too high. On Si₂N₂O the precursor is taken up by reacting (N–H* + PCl₃ → N–PCl₂* + HCl), at about 10^-6 s⁻¹. On Si₂N₂O part of that reaction's way has no calculated top, so the rate may be too high. Its calculated uptake is at least tenfold faster on bare Si by all 4 methods. Its reaction on Si₂N₂O has these doubts. One of its bonds parts where no saddle was located, so its saddle is that of another stage. At its path's end the HCl has given its proton to another atom, so its desorption energy includes its forming again.", "r²SCAN+rVV10": 9.9, "rev-vdW-DF2": 9.8, "optB88-vdW": 8.5, "HSE06-D3(BJ)": 9.8}, {"member": "PH₃ [phosphine]", "note": "By r²SCAN+rVV10, on bare Si the precursor is taken up by reacting (PH₃ → PH₂* + H*), at about 10^5 s⁻¹. On Si₂N₂O the precursor is taken up by reacting (PH₃ → PH₂* + H*, with the H going to the face's N or O, opening one of the face's Si–N bonds), at under 10^-10 s⁻¹. Its calculated uptake is at least tenfold faster on bare Si by all 4 methods. Its binding on bare Si has these doubts. Scissions were searched for within a row of dimers. One across the trough between two rows is given only if a pose fell that way, and its top might be lower, as one molecule's was by 0.25 eV. Its reaction on bare Si has these doubts. Its reaction energy is that of a lower form of the product, to which no way was calculated. Its reaction on Si₂N₂O has these doubts. Its reaction energy is that of a lower form of the product, to which no way was calculated.", "r²SCAN+rVV10": 19.3, "rev-vdW-DF2": 18.8, "optB88-vdW": 18.9, "HSE06-D3(BJ)": 18.5}, {"member": "SiCl₄ [silicon tetrachloride]", "note": "By r²SCAN+rVV10, on bare Si the precursor is taken up by reacting (SiCl₄ → SiCl₃* + Cl* (one of its paths)), at about 10^0 s⁻¹. On bare Si that reaction may have an easier way than the one that is given, so the rate may be too low. On bare Si a reaction whose path wasn't found could be faster. On Si₂N₂O the precursor is taken up by reacting (O–H* + SiCl₄ → O–SiCl₃* + HCl), at about 10^-2 s⁻¹. Its calculated uptake is at least tenfold faster on bare Si by all 4 methods. Its binding on bare Si has these doubts. Scissions were searched for within a row of dimers. One across the trough between two rows is given only if a pose fell that way, and its top might be lower, as one molecule's was by 0.25 eV. Its reaction on bare Si has these doubts. Another proposed path, which might be lower, came to nothing in DFT. ", "r²SCAN+rVV10": 2.0, "rev-vdW-DF2": 3.3, "optB88-vdW": 2.7, "HSE06-D3(BJ)": 2.9}, {"member": "SiHCl₃ [trichlorosilane]", "note": "By r²SCAN+rVV10, on bare Si the precursor is taken up by reacting (SiHCl₃ → SiHCl₂* + Cl* (one of its paths)), at about 10^2 s⁻¹. On Si₂N₂O the precursor is taken up by reacting (O–H* + SiHCl₃ → O–SiHCl₂* + HCl), at about 10^1 s⁻¹. On Si₂N₂O that reaction may have an easier way than the one that is given, so the rate may be too low. Its calculated uptake is at least tenfold faster on bare Si by all 4 methods. It's over 1 s⁻¹ on both by all 4 methods. Its binding on bare Si has these doubts. Scissions were searched for within a row of dimers. One across the trough between two rows is given only if a pose fell that way, and its top might be lower, as one molecule's was by 0.25 eV. Its binding on Si₂N₂O has these doubts. One of the face's protons moved to, or well towards, another atom under the bound molecule. The binding includes that, and no barrier to it was searched for. Its reaction on Si₂N₂O has these doubts. The bound molecule, or a like form of it, lies on its path, past a saddle at -0.21 eV in r²SCAN+rVV10. That saddle counts in the rate from the gas and in desorption, though another way in might be lower. The top that is given is the highest after it, and its vibrations are estimated. At its path's end the HCl has given its proton to another atom, so its desorption energy includes its forming again.", "r²SCAN+rVV10": 1.2, "rev-vdW-DF2": 1.5, "optB88-vdW": 1.0, "HSE06-D3(BJ)": 1.8}, {"member": "SiH₃Cl [chlorosilane]", "note": "By r²SCAN+rVV10, on bare Si the precursor is taken up by reacting (SiH₃Cl → SiH₃* + Cl* (one of its paths)), at about 10^3 s⁻¹. On Si₂N₂O the precursor is taken up by reacting (O–H* + SiH₃Cl → O–SiH₃* + HCl), at about 10^-3 s⁻¹. Its calculated uptake is at least tenfold faster on bare Si by all 4 methods. Its binding on bare Si has these doubts. Scissions were searched for within a row of dimers. One across the trough between two rows is given only if a pose fell that way, and its top might be lower, as one molecule's was by 0.25 eV.", "r²SCAN+rVV10": 5.6, "rev-vdW-DF2": 5.7, "optB88-vdW": 5.1, "HSE06-D3(BJ)": 5.8}, {"member": "SiH₃Me [methylsilane]", "note": "By r²SCAN+rVV10, on bare Si the precursor is taken up by reacting (SiH₃Me → SiH₂Me* + H*), at about 10^3 s⁻¹. On Si₂N₂O the precursor is taken up by reacting (O–H* + SiH₃Me → O–SiH₂Me* + H₂), at about 10^-9 s⁻¹. Its calculated uptake is at least tenfold faster on bare Si by all 4 methods. Its binding on bare Si has these doubts. Scissions were searched for within a row of dimers. One across the trough between two rows is given only if a pose fell that way, and its top might be lower, as one molecule's was by 0.25 eV.", "r²SCAN+rVV10": 12.0, "rev-vdW-DF2": 10.9, "optB88-vdW": 10.4, "HSE06-D3(BJ)": 12.0}, {"member": "SiH₄ [silane]", "note": "By r²SCAN+rVV10, on bare Si the precursor is taken up by reacting (SiH₄ → SiH₃* + H* (one of its paths)), at about 10^3 s⁻¹. On Si₂N₂O the precursor is taken up by reacting (O–H* + SiH₄ → O–SiH₃* + H₂), at about 10^-9 s⁻¹. Its calculated uptake is at least tenfold faster on bare Si by all 4 methods. Its binding on bare Si has these doubts. Scissions were searched for within a row of dimers. One across the trough between two rows is given only if a pose fell that way, and its top might be lower, as one molecule's was by 0.25 eV.", "r²SCAN+rVV10": 11.6, "rev-vdW-DF2": 10.6, "optB88-vdW": 10.2, "HSE06-D3(BJ)": 11.7}, {"member": "Si₂H₆ [disilane]", "note": "By r²SCAN+rVV10, on bare Si the precursor is taken up by reacting (Si₂H₆ → SiH₂(SiH₃)* + H*), at about 10^4 s⁻¹. On Si₂N₂O the precursor is taken up by reacting (O–H* + Si₂H₆ → O–SiH₂(SiH₃)* + H₂), at about 10^-8 s⁻¹. Its calculated uptake is at least tenfold faster on bare Si by all 4 methods. Its binding on bare Si has these doubts. Scissions were searched for within a row of dimers. One across the trough between two rows is given only if a pose fell that way, and its top might be lower, as one molecule's was by 0.25 eV. Its reaction on bare Si has these doubts. ", "r²SCAN+rVV10": 12.6, "rev-vdW-DF2": 12.0, "optB88-vdW": 11.4, "HSE06-D3(BJ)": 11.9}, {"member": "SnCl₄ [tin tetrachloride]", "note": "By r²SCAN+rVV10, on bare Si the precursor is taken up by reacting (SnCl₄ → SnCl₃* + Cl*), at about 10^4 s⁻¹. On bare Si DFT didn't search for a barrier on the way to that path's start, so the rate may be too high. On Si₂N₂O the precursor is taken up by reacting (N–H* + SnCl₄ → N–SnCl₃* + HCl (one of its paths)), at about 10^2 s⁻¹. On Si₂N₂O part of that reaction's way has no calculated top, so the rate may be too high. Its calculated uptake is at least tenfold faster on bare Si by all 4 methods. It's over 1 s⁻¹ on both by all 4 methods. Its binding on bare Si has these doubts. The search for poses also met a reacted state (SnCl₄ → SnCl₂* + Cl* + Cl*) at about -5.5 eV in r²SCAN+rVV10, below the bound molecule and every product on the surface that is given. No path to it is given, so the molecule may be held more firmly than these values and rates suggest. Its reaction on Si₂N₂O has these doubts. Its saddle is that of one stage of the reaction, and wasn't joined to the reactants and the product, so a higher one may lie on the way. ", "r²SCAN+rVV10": 2.0, "rev-vdW-DF2": 3.3, "optB88-vdW": 1.7, "HSE06-D3(BJ)": 1.1}]}, {"quantity": "the precursor's binding energy on the first clean surface less that on the second, in eV, which is negative where the first binds it more strongly", "methods_and_checks": ["Plane-wave PAW DFT, on periodic slabs. Learned potentials quenched any glass and proposed the poses and paths, and r²SCAN+rVV10 refined the lowest, so it gives the structures, bond lengths and charges. The other functionals' energies are single points on those structures, with hybrids only where the slab has a gap. A lower pose or path may exist, and only a few sorts of first reaction were searched. This method's transition states missed our check against measurements: r²SCAN+rVV10 put 18 of 19, mostly of small molecules on silicon and metals, lower against the gas than experiments do, and was off by 0.38 eV on average (76% of their mean size, or 3.7 decades in a rate at 250 °C), and rev-vdW-DF2 by 0.30 eV (59%). A second check judged r²SCAN+rVV10's mean errors by pass marks that we fixed beforehand. Its measurements are mostly of small molecules, and its desorptions mostly of weakly bound ones, near 200 K. The 55 free-energy barriers to desorption from metals were 22% off, mostly too high, which passes, but is no better than guessing one value for all (rev-vdW-DF2 was 30% off, mostly too low, and misses). Without Au and Ag r²SCAN+rVV10's error is 32%, which would miss. The 31 on bare oxides and graphite were 18% off, which passes (rev-vdW-DF2 was 29% off, and misses). The 20 prefactors of desorption were 1.5 decades off, mostly too high, which only just passes, but is no better than guessing one value for all. The 16 free-energy barriers to a first reaction on metals were 26% off, mostly too low, which misses (rev-vdW-DF2 was 26% off, mostly too low, and misses). The 14 free-energy barriers to a layer's decomposition on metals were 51% off, mostly too high, which misses, and is no better than guessing one value for all (rev-vdW-DF2 was 50% off, and misses). The worst was four times too high, in a perfect layer that left its fragments no free site, and 3 more layers gave no value. The 10 chances that a precursor reacts at a collision were 4.2 decades off, too high in 8, which misses, and is no better than guessing one value for all (rev-vdW-DF2 was 4.0 decades off, too high in 8, and misses). About half of those references are our estimates from the dose that saturates a face, whereas the calculation is for its best site. The 12 chances that H₂ or CH₄ reacts at a collision with a metal were 1.6 decades off, too high in 12, which passes (rev-vdW-DF2 was 1.0 decades off, too high in 10, and passes). The 43 full layers' densities were 27% off, which misses. On metals the outcome was right for 42 of 43 molecules that react on heating, and 18 of 27 that leave whole, which misses. Another 5 of its slowest cases hadn't ended. No rate was checked for a precursor of Mo, Ru or Hf, on a native oxide, or for any precursor on a layer. These are calculated steps on ideal slabs, and no forecast of whether or where a film grows, even where the methods agree. A rule that we built on such steps called 22 of 50 published cases of selective deposition rightly (44%), where always saying “no selectivity” gets 25."], "members": [{"member": "AsH₃ [arsine]", "note": "Its binding on bare Si has these doubts. Scissions were searched for within a row of dimers. One across the trough between two rows is given only if a pose fell that way, and its top might be lower, as one molecule's was by 0.25 eV.", "r²SCAN+rVV10": -0.68, "rev-vdW-DF2": -0.59, "optB88-vdW": -0.52, "HSE06-D3(BJ)": -0.81}, {"member": "BCl₃ [boron trichloride]", "note": "Its binding on Si₂N₂O has these doubts. One of the face's protons moved to, or well towards, another atom under the bound molecule. The binding includes that, and no barrier to it was searched for.", "r²SCAN+rVV10": 0.59, "rev-vdW-DF2": 0.47, "optB88-vdW": 0.47, "HSE06-D3(BJ)": 0.53}, {"member": "GeCl₄ [germanium tetrachloride]", "note": "Its binding on bare Si has these doubts. The search for poses also met a reacted state (GeCl₄ → GeCl₂* + Cl* + Cl*) at about -4.9 eV in r²SCAN+rVV10, below the bound molecule and every product on the surface that is given. No path to it is given, so the molecule may be held more firmly than these values and rates suggest. Scissions were searched for within a row of dimers. One across the trough between two rows is given only if a pose fell that way, and its top might be lower, as one molecule's was by 0.25 eV. Its binding on Si₂N₂O has these doubts. One of the face's protons moved to, or well towards, another atom under the bound molecule. The binding includes that, and no barrier to it was searched for.", "r²SCAN+rVV10": 0.29, "rev-vdW-DF2": 0.16, "optB88-vdW": 0.22, "HSE06-D3(BJ)": 0.18}, {"member": "GeH₄ [germane]", "note": "Its binding on bare Si has these doubts. Scissions were searched for within a row of dimers. One across the trough between two rows is given only if a pose fell that way, and its top might be lower, as one molecule's was by 0.25 eV.", "r²SCAN+rVV10": -0.18, "rev-vdW-DF2": -0.18, "optB88-vdW": -0.14, "HSE06-D3(BJ)": -0.25}, {"member": "Ge₂H₆ [digermane]", "note": "Its binding on bare Si has these doubts. Scissions were searched for within a row of dimers. One across the trough between two rows is given only if a pose fell that way, and its top might be lower, as one molecule's was by 0.25 eV.", "r²SCAN+rVV10": -0.24, "rev-vdW-DF2": -0.26, "optB88-vdW": -0.19, "HSE06-D3(BJ)": -0.31}, {"member": "PCl₃ [phosphorus trichloride]", "r²SCAN+rVV10": -0.56, "rev-vdW-DF2": -0.42, "optB88-vdW": -0.31, "HSE06-D3(BJ)": -0.64}, {"member": "PH₃ [phosphine]", "note": "Its binding on bare Si has these doubts. Scissions were searched for within a row of dimers. One across the trough between two rows is given only if a pose fell that way, and its top might be lower, as one molecule's was by 0.25 eV.", "r²SCAN+rVV10": -0.95, "rev-vdW-DF2": -0.82, "optB88-vdW": -0.76, "HSE06-D3(BJ)": -1.01}, {"member": "SiCl₄ [silicon tetrachloride]", "note": "Its binding on bare Si has these doubts. Scissions were searched for within a row of dimers. One across the trough between two rows is given only if a pose fell that way, and its top might be lower, as one molecule's was by 0.25 eV.", "r²SCAN+rVV10": 0.03, "rev-vdW-DF2": -0.04, "optB88-vdW": 0.01, "HSE06-D3(BJ)": -0.07}, {"member": "SiHCl₃ [trichlorosilane]", "note": "Its binding on bare Si has these doubts. Scissions were searched for within a row of dimers. One across the trough between two rows is given only if a pose fell that way, and its top might be lower, as one molecule's was by 0.25 eV. Its binding on Si₂N₂O has these doubts. One of the face's protons moved to, or well towards, another atom under the bound molecule. The binding includes that, and no barrier to it was searched for.", "r²SCAN+rVV10": 0.12, "rev-vdW-DF2": 0.02, "optB88-vdW": 0.06, "HSE06-D3(BJ)": 0.06}, {"member": "SiH₃Cl [chlorosilane]", "note": "Its binding on bare Si has these doubts. Scissions were searched for within a row of dimers. One across the trough between two rows is given only if a pose fell that way, and its top might be lower, as one molecule's was by 0.25 eV.", "r²SCAN+rVV10": -0.03, "rev-vdW-DF2": -0.09, "optB88-vdW": -0.04, "HSE06-D3(BJ)": -0.1}, {"member": "SiH₃Me [methylsilane]", "note": "Its binding on bare Si has these doubts. Scissions were searched for within a row of dimers. One across the trough between two rows is given only if a pose fell that way, and its top might be lower, as one molecule's was by 0.25 eV.", "r²SCAN+rVV10": -0.21, "rev-vdW-DF2": -0.2, "optB88-vdW": -0.13, "HSE06-D3(BJ)": -0.26}, {"member": "SiH₄ [silane]", "note": "Its binding on bare Si has these doubts. Scissions were searched for within a row of dimers. One across the trough between two rows is given only if a pose fell that way, and its top might be lower, as one molecule's was by 0.25 eV.", "r²SCAN+rVV10": -0.13, "rev-vdW-DF2": -0.13, "optB88-vdW": -0.07, "HSE06-D3(BJ)": -0.22}, {"member": "Si₂H₆ [disilane]", "note": "Its binding on bare Si has these doubts. Scissions were searched for within a row of dimers. One across the trough between two rows is given only if a pose fell that way, and its top might be lower, as one molecule's was by 0.25 eV.", "r²SCAN+rVV10": -0.16, "rev-vdW-DF2": -0.18, "optB88-vdW": -0.1, "HSE06-D3(BJ)": -0.25}, {"member": "Si₃H₈ [trisilane]", "note": "Its binding on bare Si has these doubts. Scissions were searched for within a row of dimers. One across the trough between two rows is given only if a pose fell that way, and its top might be lower, as one molecule's was by 0.25 eV.", "r²SCAN+rVV10": -0.19, "rev-vdW-DF2": -0.26, "optB88-vdW": -0.17, "HSE06-D3(BJ)": -0.32}, {"member": "SnCl₄ [tin tetrachloride]", "note": "Its binding on bare Si has these doubts. The search for poses also met a reacted state (SnCl₄ → SnCl₂* + Cl* + Cl*) at about -5.5 eV in r²SCAN+rVV10, below the bound molecule and every product on the surface that is given. No path to it is given, so the molecule may be held more firmly than these values and rates suggest.", "r²SCAN+rVV10": 0.92, "rev-vdW-DF2": 0.52, "optB88-vdW": 0.56, "HSE06-D3(BJ)": 0.74}]}]}